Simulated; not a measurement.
{"formula": "La3Ru4P4", "space_group": "Immm", "property": "plasma frequency and Fermi velocity", "method": {"name": "r²SCAN", "program": "The DFT code and BoltzTraP2 26.3.1", "known_error": "In our tests on 28 metals, its plasma frequencies missed the measured ones by 13% in the median and were mostly too high, most of all in the magnets Fe and FeSn, at 1.7 and 2.6 times the measured."}, "notes": ["BoltzTraP2 interpolated the bands from 1235 irreducible k-points. The sums over the Fermi surface are at 300 K, without spin–orbit coupling. The plasma frequency is Drude's, unscreened. All electrons are taken to have one mean free path λ, which isn't calculated. Correlations that make electrons heavier are left out."], "structure": {"cell": {"a": 4.095, "b": 4.165, "c": 23.98}, "sites": [["La", "2a", 0, 0, 0], ["La", "4j", 0.5, 0, 0.1435], ["Ru", "4i", 0, 0, 0.2493], ["Ru", "4j", 0.5, 0, 0.4004], ["P", "4i", 0, 0, 0.4491], ["P", "4j", 0.5, 0, 0.2993]], "relaxed_in": "r²SCAN", "starting_structure": "a calculated one from the Open Quantum Materials Database"}, "values": {"plasma_frequency_eV": 2.88, "rms_fermi_velocity_1e5_m_per_s": 2.95, "resistivity_times_mean_free_path_1e-16_ohm_m2": 19.7, "lowest_plasma_frequency_eV": 1.94, "highest_plasma_frequency_eV": 3.47, "resistivity_times_mean_free_path_along_best_axis_1e-16_ohm_m2": 14.9, "resistivity_times_mean_free_path_along_worst_axis_1e-16_ohm_m2": 38.5}, "ground_state": {"method": "r²SCAN", "program": "dft", "energy_above_hull_meV_per_atom": 91, "magnetic_order": "none"}, "notes_on_the_results": {"notes": ["The plasma frequency is 3.47 eV along a, 3.01 along b and 1.94 along c, with a root mean square of 2.88. On their own k-mesh, these sums have 0.68 states per eV and atom at the Fermi level.", "The resistivity times λ is 14.9 × 10⁻¹⁶ Ω m² along a, 16.8 along b and 38.5 along c, with a harmonic mean of 19.7."]}, "run_times": {"this_property": ["r²SCAN single point with band energies, 7 runs (11 atoms, 240 k-points): from 10 s (bands at 86 k-points) to 35 s (bands at 1,235 k-points) on 16 vCPUs (AMD EPYC), summing to 2.7 min.", "BoltzTraP2, band interpolation and Boltzmann transport, 4 runs (11 atoms, 9 bands): from 5 s (86 irreducible k-points) to 17 s (1,235 irreducible k-points) on 4 vCPUs (AMD EPYC), summing to 34 s.", "Together these used 46 vCPU-minutes."]}}